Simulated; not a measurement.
{"formula": "C", "crystal": "diamond", "space_group": "Fd-3m", "property": "how much a point defect lowers the lattice thermal conductivity", "of": {"defect": "Bi on C's site", "site": "8a (0.125, 0.125, 0.125)", "charge": 0, "unpaired_electrons": 1, "guest's_distance_from_that_site_in_r²SCAN_Å": 0.0, "masses_amu": {"Bi": 209.0, "C": 12.0}, "1e20_per_cm3_as_percent_of_the_atoms": 0.056}, "series": ["Defects on C's site in diamond, at a charge of 0, as scatterers of heat", "Bi on C's site in diamond, at each charge, as a scatterer of heat", "Bi on C's site in different crystals, at a charge of 0, as a scatterer of heat"], "method": {"programs": "VASP 6.6.1 for the forces, phono3py 4.13 for three-phonon scattering and the Boltzmann equation, FourPhonon 1.3 for four-phonon scattering, and our own scripts for the sum over the three lowest branches, isotope scattering (by Tamura's formula), relaxations, force constants and T-matrix", "steps": ["The defect's spin and starting structure were taken from a separate search of ours in VASP, among several structures. By that search's energies in r²SCAN, set against HSE06's band edges, this is its stable charge for Fermi levels from 4.38 to 5.16 eV above the valence-band top, in a gap of 5.3 eV.", "It was relaxed in r²SCAN in supercells of 64 and 216 sites, and from r²SCAN's structure in HSE06 and in PBEsol in 64, each at that method's own lattice constants, with its spin held. Since one k-point can distort a defect in the small supercell, r²SCAN relaxed it there with 4 symmetric ones, and the force that one alone then leaves was taken out of the other two methods' relaxations. Its distances and stretching constants are given for the large supercell in r²SCAN, and for the small one in the other two. ", "In each of those, force constants were calculated for the guest and its first neighbours, and for any far-moved or spin-bearing atoms and their neighbours, by moves of ±0.02 Å, with symmetry used for equivalent atoms. HSE06 and PBEsol take the change from the small supercell to the large one from r²SCAN. Further out, to about 7 Å, the change in the force constants comes from the defect's strain and the pure crystal's third-order constants.", "Each phonon's rate of scattering is the T-matrix's, which holds to all orders for one defect in an endless crystal (after Mingo and others, 2010). It's averaged over the defect's orientations, multiplied by the concentration, and added to the phonon's other rates. A rate that is given for a frequency is a weighted mean over the phonons within about 12% of it, each scaled to it as the fourth power (or within about 20% and as the square, for the pure crystal's). So near a sharp resonance it can be far from the rate at that very frequency. Mass and bonds interfere, so their separate parts don't add up to the whole. A resonance here is a frequency at which one scattering channel's phase shift rises through an odd multiple of π/2, where that channel scatters as strongly as it can. It may be sharp or very broad, and is counted only if the shift goes on by at least 0.1π before it falls back. The shifts are found with the crystal's spectrum smoothed over about 0.2% of its highest frequency, so a resonance that needs a sharper feature of that spectrum, such as a flat band's edge, isn't counted. In 200 tests on coarser grids of frequencies and wavevectors, 96% gave the same result within 3%. In the others the lowest resonance moved by up to 60%, or was found on only one grid.", "The pure crystal was relaxed in each method, at 0 K and with no thermal expansion. HSE06's was relaxed in r²SCAN with the hybrid's change in the forces and stress added, as found in a supercell of 64 atoms.", "Its harmonic force constants come from moving each atom by ±0.02 Å, in r²SCAN in a supercell of 216 atoms. HSE06's and PBEsol's are those, plus the method's own difference from r²SCAN in 64 atoms. Each supercell has one k-point, away from Γ, and a cutoff of 420 eV.", "Its third- and fourth-order constants were fitted to the forces in small, randomly shaken supercells, in r²SCAN and in PBEsol. HSE06 has no fit of its own. It takes r²SCAN's, with the third order multiplied by 1.06, the ratio of the two methods' cubic forces in one shaken supercell.", "The conductivity is the lattice's alone, with three-phonon, four-phonon and natural isotope scattering, and is a mean over directions unless one is named. Relaxation times were summed over a mesh of 29,791 wavevectors, except in the three lowest branches, which our own script summed over 6,000 distinct ones that crowd towards Γ. There the three- and four-phonon rates are interpolated, with the three-phonon ones near Γ calculated on meshes two and four times as fine. For longer waves than were calculated, both are taken to fall as the square of the frequency. What the full solution of the Boltzmann equation adds to the relaxation times' result was taken from a mesh of 9,261 wavevectors, and the tunnelling between branches was added."], "known_error": "This method missed our pass mark against measurements at 300 K. For 11 impurities that give few free carriers, r²SCAN's added thermal resistivity is typically off by a factor of 1.6, either way, where the mark was 1.5. The worst three are off by 2.5 to 3, and the conductivity itself typically by 22%. Of 21 pairs of their samples that differ clearly, 15 are in the right order. A twelfth impurity gave no result. The change in the force constants is cut off beyond the nearest atoms, in every method alike. Against r²SCAN's own forces for a frozen sound wave, on ten dopants, that put the bonds' part of the scattering off by about 10% in the middle of the acoustic band, and by a typical factor of 1.5 (2.7 at worst) at the lowest frequencies tested, either way. Against published calculations of 12 defects, r²SCAN's added resistivity is within 40% for nine. For three shallow dopants it's about two to four times smaller than theirs, which we haven't explained."}, "results": {"r²SCAN": {"mean_conductivity_at_300_K_W_per_m_K": {"pure": 2250, "1e17 per cm³": 2220, "1e18 per cm³": 2060, "1e19 per cm³": 1330, "1e20 per cm³": 362, "1e21 per cm³": 68.8}, "defects_per_cm3_that_lower_it_by": {"a tenth": 1.2e+18, "half": 1.5e+19}, "with_1e20_defects_per_cm3": {"fall_at_300_K_percent": 84, "added_thermal_resistivity_at_300_K_m_K_per_kW": 2.3, "conductivity_at_300_K_with_part_of_the_scattering_W_per_m_K": {"the change of mass alone": 484, "the change of the bonds alone": 488}, "other_conductivities_W_per_m_K": {"at 200 K": {"pure": 4770, "with_defects": 372}, "at 400 K": {"pure": 1540, "with_defects": 370}, "at 600 K": {"pure": 964, "with_defects": 353}, "with boundaries that limit free paths to 20 nm, at 300 K": {"pure": 77.9, "with_defects": 60.0}, "with boundaries that limit free paths to 100 nm, at 300 K": {"pure": 314, "with_defects": 153}, "with boundaries that limit free paths to 1000 nm, at 300 K": {"pure": 1220, "with_defects": 262}}, "below_which_half_of_the_heat_is_carried_by_relaxation_times_at_300_K": {"frequency_THz": {"pure": 14}, "free_path_nm": {"pure": 500}}, "mean_scattering_rates_of_phonons_at_300_K_per_ns": {"4 THz": {"by_their_mass_alone": 44, "in_the_pure_crystal": 4.3}, "6 THz": {"by_their_mass_alone": 1500, "in_the_pure_crystal": 8.7}, "8 THz": {"by_their_mass_alone": 180, "in_the_pure_crystal": 13}, "12 THz": {"by_their_mass_alone": 70, "in_the_pure_crystal": 19}, "16 THz": {"by_their_mass_alone": 53, "in_the_pure_crystal": 21}, "24 THz": {"by_their_mass_alone": 76, "in_the_pure_crystal": 40}}}, "lowest_resonance": {"frequency_THz": 3.7}, "the_guest's_neighbours": [{"to": "4 C", "distance_Å": 1.98, "stretching_constant_eV_per_Å2": 30.2}], "C's_neighbours_in_the_pure_crystal": [{"to": "4 C", "distance_Å": 1.54, "stretching_constant_eV_per_Å2": 13.8}], "principal_stiffnesses_against_moving_that_atom_alone_eV_per_Å2": {"Bi": [53.8, 53.8, 53.8], "C in the pure crystal": [46.2, 46.2, 46.2]}}, "HSE06": {"mean_conductivity_at_300_K_W_per_m_K": {"pure": 2510, "1e17 per cm³": 2480, "1e18 per cm³": 2290, "1e19 per cm³": 1460, "1e20 per cm³": 390, "1e21 per cm³": 73.1}, "defects_per_cm3_that_lower_it_by": {"a tenth": 1.2e+18, "half": 1.5e+19}, "with_1e20_defects_per_cm3": {"fall_at_300_K_percent": 84, "added_thermal_resistivity_at_300_K_m_K_per_kW": 2.2, "conductivity_at_300_K_with_part_of_the_scattering_W_per_m_K": {"the change of mass alone": 507, "the change of the bonds alone": 535}, "other_conductivities_W_per_m_K": {"at 200 K": {"pure": 5440, "with_defects": 398}, "at 400 K": {"pure": 1700, "with_defects": 402}, "at 600 K": {"pure": 1060, "with_defects": 388}, "with boundaries that limit free paths to 20 nm, at 300 K": {"pure": 79.3, "with_defects": 61.8}, "with boundaries that limit free paths to 100 nm, at 300 K": {"pure": 323, "with_defects": 160}, "with boundaries that limit free paths to 1000 nm, at 300 K": {"pure": 1300, "with_defects": 280}}, "below_which_half_of_the_heat_is_carried_by_relaxation_times_at_300_K": {"frequency_THz": {"pure": 14}, "free_path_nm": {"pure": 580}}, "mean_scattering_rates_of_phonons_at_300_K_per_ns": {"4 THz": {"in_the_pure_crystal": 3.3}, "6 THz": {"in_the_pure_crystal": 6.9}, "8 THz": {"in_the_pure_crystal": 11}, "12 THz": {"by_their_mass_alone": 73, "in_the_pure_crystal": 17}, "16 THz": {"by_their_mass_alone": 54, "in_the_pure_crystal": 19}, "24 THz": {"by_their_mass_alone": 75, "in_the_pure_crystal": 38}}}, "lowest_resonance": {"frequency_THz": 3.5}, "the_guest's_neighbours": [{"to": "4 C", "distance_Å": 1.95, "stretching_constant_eV_per_Å2": 31.9}], "C's_neighbours_in_the_pure_crystal": [{"to": "4 C", "distance_Å": 1.53, "stretching_constant_eV_per_Å2": 15.6}], "principal_stiffnesses_against_moving_that_atom_alone_eV_per_Å2": {"Bi": [55.1, 55.1, 55.1], "C in the pure crystal": [48.9, 48.9, 48.9]}}, "PBEsol": {"mean_conductivity_at_300_K_W_per_m_K": {"pure": 2220, "1e17 per cm³": 2190, "1e18 per cm³": 2030, "1e19 per cm³": 1350, "1e20 per cm³": 379, "1e21 per cm³": 71.4}, "defects_per_cm3_that_lower_it_by": {"a tenth": 1.3e+18, "half": 1.6e+19}, "with_1e20_defects_per_cm3": {"fall_at_300_K_percent": 83, "added_thermal_resistivity_at_300_K_m_K_per_kW": 2.2, "conductivity_at_300_K_with_part_of_the_scattering_W_per_m_K": {"the change of mass alone": 483, "the change of the bonds alone": 524}, "other_conductivities_W_per_m_K": {"at 200 K": {"pure": 4770, "with_defects": 390}, "at 400 K": {"pure": 1510, "with_defects": 385}, "at 600 K": {"pure": 934, "with_defects": 362}, "with boundaries that limit free paths to 20 nm, at 300 K": {"pure": 79.5, "with_defects": 62.1}, "with boundaries that limit free paths to 100 nm, at 300 K": {"pure": 319, "with_defects": 160}, "with boundaries that limit free paths to 1000 nm, at 300 K": {"pure": 1210, "with_defects": 276}}, "below_which_half_of_the_heat_is_carried_by_relaxation_times_at_300_K": {"frequency_THz": {"pure": 14}, "free_path_nm": {"pure": 490}}, "mean_scattering_rates_of_phonons_at_300_K_per_ns": {"4 THz": {"by_their_mass_alone": 50, "in_the_pure_crystal": 4.1}, "6 THz": {"in_the_pure_crystal": 8.2}, "8 THz": {"by_their_mass_alone": 160, "in_the_pure_crystal": 13}, "12 THz": {"by_their_mass_alone": 67, "in_the_pure_crystal": 19}, "16 THz": {"by_their_mass_alone": 53}, "24 THz": {"by_their_mass_alone": 80, "in_the_pure_crystal": 42}}}, "lowest_resonance": {"frequency_THz": 3.7}, "the_guest's_neighbours": [{"to": "4 C", "distance_Å": 1.96, "stretching_constant_eV_per_Å2": 30.4}], "C's_neighbours_in_the_pure_crystal": [{"to": "4 C", "distance_Å": 1.54, "stretching_constant_eV_per_Å2": 14.2}], "principal_stiffnesses_against_moving_that_atom_alone_eV_per_Å2": {"Bi": [52.3, 52.3, 52.3], "C in the pure crystal": [45.1, 45.1, 45.1]}}}, "structure": {"host": {"cell_in_Å": {"r²SCAN": {"a": 3.561}, "HSE06": {"a": 3.543}, "PBEsol": {"a": 3.555}}, "sites_in_r²SCAN": [["C", "8a", 0.125, 0.125, 0.125]], "origin_choice": 2, "starting_structure": "a measured one from the Crystallography Open Database"}, "the_guest's_place_in_r²SCAN_as_fractions_of_the_cell": [0.125, 0.125, 0.125], "nearby_atoms_in_r²SCAN_in_Å_from_the_guest_with_x_along_a_and_y_in_the_plane_of_a_and_b": [["Bi", 0.0, 0.0, 0.0], ["C", 1.14, -1.14, 1.14], ["C", 1.14, 1.14, -1.14], ["C", -1.14, 1.14, 1.14], ["C", -1.14, -1.14, -1.14], ["C", -0.03, 1.85, 1.85], ["C", -0.03, -1.85, -1.85], ["C", -1.85, -1.85, -0.03], ["C", -1.85, 0.03, 1.85], ["C", 1.85, 1.85, -0.03], ["C", 1.85, 0.03, -1.85], ["C", 0.03, 1.85, -1.85], ["C", -1.85, -0.03, -1.85], ["C", -1.85, 1.85, 0.03], ["C", 0.03, -1.85, 1.85], ["C", 1.85, -1.85, 0.03], ["C", 1.85, -0.03, 1.85]]}, "notes": {"on all the methods": ["These values are for this defect alone, spread at random, with no clusters or precipitates. The higher concentrations may be far more than the crystal can dissolve.", "Scattering by the defect's spin, or by its hopping between equivalent distortions, is left out.", "Spin–orbit coupling is left out.", "In r²SCAN, the added resistivity at 1e20 per cm³ changes by 0.98% without the finest mesh of wavevectors, by relaxation times.", "In the small supercell, one k-point leaves a force of up to 0.26 eV/Å in r²SCAN on the structure that was relaxed with several. So the defect feels its periodic images strongly there, and the other methods' differences from r²SCAN are less sure.", "The pure crystal's own force constants and scattering rates were calculated once beforehand, in 65 core-hours, which the runs below leave out."], "on r²SCAN": ["Left free, it lost some of the symmetry of r²SCAN's structure in the small supercell, but gained only 6 meV by that. The single k-point lacks that symmetry too and is the likely cause, so it was relaxed again with the symmetry held, and that is the structure used."], "on HSE06": ["Left free, it lost some of the symmetry of r²SCAN's structure in the small supercell, but gained only 3 meV by that. The single k-point lacks that symmetry too and is the likely cause, so it was relaxed again with the symmetry held, and that is the structure used."]}, "run_times": ["r²SCAN relaxation in VASP, 3 runs (64 to 216 atoms): 290 to 1,251 s each on 32 vCPUs (AMD EPYC, Intel Xeon).", "r²SCAN relaxation in VASP (64 atoms): 45 s on 16 vCPUs (AMD EPYC).", "r²SCAN force constants in VASP (64 atoms): 442 s on 16 vCPUs (AMD EPYC).", "the change in the force constants, and the supercell's stability, 8 runs: 1 to 2 s each on 4 vCPUs (AMD EPYC, Intel Xeon).", "r²SCAN force constants in VASP, 3 runs (216 atoms): 604 to 1,699 s each on 32 vCPUs (AMD EPYC, Intel Xeon).", "the change in the force constants, matched between the supercells, 3 runs: 2 s each on 4 vCPUs (Intel Xeon).", "the T-matrix, and the Boltzmann equation in phono3py, 3 runs: 333 to 483 s each on 16 vCPUs (AMD EPYC, Intel Xeon).", "the scattering's phase shifts, for any resonances, 3 runs: 82 to 98 s each on 16 vCPUs (AMD EPYC, Intel Xeon).", "HSE06 relaxation in VASP, 2 runs (64 atoms): 325 to 363 s each on 16 vCPUs (AMD EPYC, Intel Xeon).", "HSE06 single point, with the orbitals' phases, in VASP (64 atoms): 186 s on 16 vCPUs (AMD EPYC).", "HSE06 force constants in VASP (64 atoms): 1,667 s on 16 vCPUs (AMD EPYC).", "PBEsol relaxation in VASP (64 atoms): 59 s on 16 vCPUs (AMD EPYC).", "PBEsol force constants in VASP (64 atoms): 248 s on 16 vCPUs (Intel Xeon)."]}